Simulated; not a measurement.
{"title": "Diffusion of Fe through hexagonal MoC, by Mo vacancies", "series": ["Fe in conducting carbides, on a metal's site", "Guests in hexagonal MoC, on the Mo site"], "method": "Plane-wave PAW DFT in our DFT code, in a neutral periodic cell of the ideal crystal, of fixed size, at 0 K, with no zero-point energy or spin–orbit coupling. The learned potential PET-OMat-S 1.0 proposed starting structures, and gives none of the values. r²SCAN relaxed them with quicker settings: a 2×2×2 k-mesh, a smearing of 0.2 eV, coarser grids, larger cores for a host's late metals, and plane waves that fade out around 390 eV. r²SCAN's energies are single points at those structures, on a 6×6×6 mesh (interpolated from a coarser one) with that cutoff at 510 eV and a search for lower electronic and magnetic states, and are extrapolated from a smearing of 0.1 eV to none. PBEsol, RPBE and optB86b-vdW gave single points on the coarse mesh, with spin only where r²SCAN has moments and with those structures stretched to each one's own lattice, and take r²SCAN's correction for the mesh.", "search": "The potential found 31 forms and tried 109 paths between them. r²SCAN then made 26 relaxations, screened the saddles that could matter by single points, and made 21 climbing-image elastic bands, from bent starts. No saddle's vibrations were calculated. The search allows one vacancy, within 5.1 Å of the guest, and at most one host atom on a wrong site, so it leaves out clusters of vacancies. This is diffusion through the perfect lattice, while in a real film grain boundaries are often much faster.", "definitions": "The migration barrier is the highest saddle of the lowest path found on which the guest can travel without end, over the defect's lowest form. The pair has to travel as a whole, so the vacancy must also get round the guest, or leave it and come back. A binding energy is positive where the two attract. The activation energies are the highest saddle over the lone guest on its site, with and without the cost of making the vacancy, and hold at low temperature while few guests are paired. But where a vacancy costs less than the binding energy, most guests on these sites are paired in equilibrium, so the one with equilibrium vacancies counts from the pair, and equals the migration barrier. Clusters aren't allowed for. A guest that prefers another sort of site has to pay that difference too. A removed host atom goes to a reservoir at either of two limits. Each is where the host meets that pure element (body-centred cubic Mo; diamond) or, if that comes first, where the other element's vacancies cost nothing. Each method has its own limits, which are named as in r²SCAN. These are outer bounds, which ignore antisites, the host's other compounds and any that the guest would form. A relaxation volume is by how much the defect would swell the crystal at a fixed shape (which the bulk modulus also assumes), and directions are on the conventional cell's three axes.", "known_errors": "Against measurements, the main method's activation energies with equilibrium vacancies, taken at a pure element's chemical potential or midway between the two and not at these records' narrower limits, were 51% off on average (2.25 eV, and at worst 101% too high, for Mo in MoSi₂) for 10 cases in TiC, ZrC, NbC, NiAl, MoSi₂, TiSi₂, CoSi₂ and TiN, and 9 were too high. That misses our mark for the values. The other functionals erred alike. The cell's size and the search's limits explain a part. The rest, which wasn't tested, is probably that real samples are off stoichiometry, and diffuse by clusters of defects or along boundaries. So diffusion in a real film may be many decades faster. The barrier wasn't checked apart from the other terms. In tests, a final mesh 1.6 times as dense moved 9 barriers by 0.01 eV on average (0.4% of their size, and 0.03 eV at most), and 21 vacancies' formation energies by 0.03 eV on average (1.4% of their size, and 0.13 eV at most). Cells of twice the size moved 14 barriers by 0.09 eV on average (3.0% of their size, and 0.39 eV at most), and 12 vacancies' formation energies by 0.07 eV on average (2.3% of their size, and 0.29 eV at most). VASP in our DFT code's place moved 7 barriers by 0.01 eV on average (0.3% of their size, and 0.02 eV at most), and 4 vacancies' formation energies by 0.01 eV on average (0.3% of their size, and 0.02 eV at most). The search can miss a lower path or form. Of 53 routes that a test searched again, twice as hard and with other potentials, 4 ended with a saddle or a resting form over 0.1 eV lower, and 2 with one that much higher, by up to 23% of the barrier. Binding energies are less sure in proportion. The denser mesh moved 7 of them by 0.03 eV on average (9% of their size, and 0.06 eV at most), and the larger cells moved 10 by 0.04 eV (10%, and 0.14 eV at most).", "host": {"name": "hexagonal MoC", "structure": "WC type", "space_group": "P-6m2 (187)", "r²SCAN lattice constants, Å": [2.912, 2.912, 2.817], "r²SCAN bulk modulus, GPa": 365, "supercell": "128 sites, at least 11.27 Å from their images", "formation energy, eV per atom": {"r²SCAN": -0.21, "PBEsol": -0.22, "RPBE": -0.18, "optB86b-vdW": -0.22}, "r²SCAN mean Bader charges, e": {"Mo": 1.34, "C": -1.34}, "r²SCAN chemical potentials, in eV from the pure elements'": {"Mo-rich": {"Mo": 0.0, "C": -0.43}, "C-rich": {"Mo": -0.43, "C": 0.0}}}, "values": {"migration barrier, eV": {"r²SCAN": 2.73, "PBEsol": 3.22, "RPBE": 2.91, "optB86b-vdW": 3.11}, "vacancy's formation energy, eV": {"against pure Mo": {"r²SCAN": 5.99, "PBEsol": 6.28, "RPBE": 5.59, "optB86b-vdW": 6.09}, "Mo-rich": {"r²SCAN": 5.99, "PBEsol": 6.28, "RPBE": 5.59, "optB86b-vdW": 6.09}, "C-rich": {"r²SCAN": 5.57, "PBEsol": 5.83, "RPBE": 5.22, "optB86b-vdW": 5.64}}, "activation energy with equilibrium vacancies, eV": {"Mo-rich": {"r²SCAN": 8.57, "PBEsol": 9.37, "RPBE": 8.37, "optB86b-vdW": 9.06}, "C-rich": {"r²SCAN": 8.15, "PBEsol": 8.92, "RPBE": 8.01, "optB86b-vdW": 8.61}}, "binding energy of the lowest pair, eV": {"r²SCAN": 0.15, "PBEsol": 0.13, "RPBE": 0.12, "optB86b-vdW": 0.13}, "activation energy at a fixed concentration of vacancies, eV": {"r²SCAN": 2.58, "PBEsol": 3.09, "RPBE": 2.79, "optB86b-vdW": 2.98}, "r²SCAN binding energy of a pair 5.04 Å apart, eV": 0.09, "the path's highest hop that moves the guest": {"in which": "the guest moves 2.94 Å", "its top over the lowest pair, eV": {"r²SCAN": 1.84, "PBEsol": 2.73, "RPBE": 2.26, "optB86b-vdW": 2.56}}, "directions": "That barrier is for travel within the (0 0 1) plane or any equivalent. A vacancy that goes further than 5.1 Å from the guest wasn't tried, and might open more directions at that barrier.", "migration barrier in all three dimensions (an upper bound), eV": {"r²SCAN": 3.26, "PBEsol": 3.57, "RPBE": 3.28, "optB86b-vdW": 3.45}, "agreement": "r²SCAN, PBEsol, RPBE and optB86b-vdW put the migration barrier from 2.73 to 3.22 eV, a spread of 18% of r²SCAN's value."}, "rates": {"about": "Each is log₁₀ of a rate in s⁻¹, as ν exp(−E/kT) with that functional's energy. ν is 4.2 THz, the frequency in a sine-shaped well of the limiting hop's r²SCAN height, length and mass. That leaves out the entropy and the number of equivalent hops, which can add two or more decades, and an error of 0.1 eV is 0.75 decades at 400 °C.", "one pair's passages over the highest saddle": {"100 °C": {"r²SCAN": -24.3, "PBEsol": -30.9, "RPBE": -26.7, "optB86b-vdW": -29.3}, "400 °C": {"r²SCAN": -7.8, "PBEsol": -11.5, "RPBE": -9.2, "optB86b-vdW": -10.6}, "800 °C": {"r²SCAN": -0.2, "PBEsol": -2.5, "RPBE": -1.0, "optB86b-vdW": -2.0}}}, "the lowest form, in r²SCAN": {"form": "The guest is on a site of Mo, 0.03 Å from its centre. Empty site: Mo (4.1 Å from the guest).", "guest's nearest atoms' distances, Å": {"C": [2.04, 2.15, 2.16, 2.16, 2.2, 2.22]}, "guest's Bader charge, e": 0.76, "guest's Bader volume, Å³": 9.2, "guest's moment, μB": 1.44, "relaxation volume, Å³": -6.1, "guest's moment in the other methods, μB": {"PBEsol": 0.0, "RPBE": 0.0, "optB86b-vdW": 0.0}, "atoms around the guest (x y z from it, Å)": "C 1.39 -0.74 -1.30; C -0.02 1.65 1.38; C -0.03 1.65 -1.39; C 1.43 -0.88 1.37; C -1.47 -0.86 1.39; C -1.49 -0.88 -1.40; Mo 0.01 -0.04 -2.78; Mo -0.02 -0.03 2.79; Mo 1.43 2.49 0.00; Mo 2.88 -0.02 0.00; Mo -1.46 2.48 0.00; Mo 1.42 -2.52 -0.10; Mo -2.91 -0.03 0.00; Mo -1.49 -2.54 0.00"}, "the highest saddle, in r²SCAN": {"on a hop in which": "an atom of Mo moves 2.8 Å", "that atom's nearest atoms' distances, Å": {"C": [1.93, 1.93, 2.46, 2.47, 2.48, 2.49], "Mo": [2.48]}, "guest's nearest atoms' distances, Å": {"C": [2.17, 2.17, 2.18, 2.18, 2.21, 2.22], "Mo": [2.8, 2.8]}, "guest's Bader charge, e": 0.88, "guest's Bader volume, Å³": 9.5, "guest's moment, μB": 2.27, "relaxation volume, Å³": -2.3, "guest's moment in the other methods, μB": {"PBEsol": 0.0, "RPBE": 1.06, "optB86b-vdW": 0.0}, "atoms around the guest (x y z from it, Å)": "C 0.07 1.67 -1.39; C 0.07 1.66 1.40; C -1.41 -0.90 -1.39; C -1.41 -0.90 1.39; C 1.42 -0.82 -1.48; C 1.43 -0.83 1.48; Mo 0.06 -0.03 2.80; Mo 0.05 -0.03 -2.80; Mo -1.37 2.48 0.00; Mo -2.83 -0.06 0.00; Mo 2.48 -1.46 0.00; Mo 1.56 2.44 0.00; Mo -1.33 -2.57 0.00"}, "path": {"about": "Energies here are r²SCAN's with the quicker settings, over form A, which is the lowest with the final ones. These hops can be repeated without end, and each round advances the guest by 2.52 Å along [1 -1 0] on average.", "forms": {"A": {"energy, eV": 0.0, "form": "The guest is on a site of Mo, 0.03 Å from its centre. Empty site: Mo (4.1 Å from the guest)."}, "B": {"energy, eV": 0.0, "form": "The guest is on a site of Mo, 0.07 Å from its centre. Empty site: Mo (2.9 Å from the guest)."}, "C": {"energy, eV": 1.87, "form": "The guest is on a site of Mo, 0.29 Å from its centre. Empty or shared sites: Mo (3.2 Å from the guest), Mo (3.2 Å from the guest). An atom of Mo (2.4 Å from the guest) lies off the sites, 2.0 Å from an atom of C."}}, "hops": [{"from": "B", "to": "C", "in which": "an atom of Mo moves 1.48 Å", "top, eV": 2.1}, {"from": "C", "to": "B", "in which": "an atom of Mo moves 1.48 Å", "top, eV": 2.1}, {"from": "B", "to": "B", "in which": "an atom of Mo moves 2.8 Å", "top, eV": 2.77}, {"from": "B", "to": "B", "in which": "the guest moves 2.94 Å", "top, eV": 1.86}]}, "run_times": ["r²SCAN relaxation of the perfect supercell, in our DFT code (128 atoms): 54 s on 16 vCPUs (AMD EPYC).", "r²SCAN single points at the full cutoff, on the fine mesh with a search for lower electronic states, and on the coarse mesh, in our DFT code, 2 runs (127 to 128 atoms): 693 to 853 s each on 16 vCPUs (AMD EPYC).", "single points in PBEsol, RPBE, optB86b-vdW, in our DFT code, 2 runs (127 to 128 atoms): 213 to 249 s each on 8 vCPUs (AMD EPYC).", "relaxations of a reference crystal or molecule in each functional, in our DFT code, 8 runs (1 to 8 atoms): 5 to 45 s each on 8 vCPUs (AMD EPYC).", "a search for forms and paths with the learned potential PET-OMat-S 1.0, which only proposes structures (127 atoms): 1,133 s on 8 vCPUs (AMD EPYC).", "a stretch of the search for the lowest path, which is many r²SCAN relaxations and elastic bands, in our DFT code (127 atoms): 1,148 s on one H100.", "r²SCAN single points at the full cutoff, on the fine mesh with a search for lower electronic states, and on the coarse mesh, in our DFT code, 7 runs (127 to 128 atoms): 28 to 43 s each on one H100.", "single points in PBEsol, RPBE, optB86b-vdW, in our DFT code, 2 runs (127 to 128 atoms): 27 to 144 s each on one H100.", "a search for single sites' forms with the learned potential PET-OMat-S 1.0, which only proposes structures, 2 runs (127 to 128 atoms): 83 to 419 s each on 4 vCPUs (AMD EPYC).", "r²SCAN relaxations of one site, in our DFT code, 2 runs (127 to 128 atoms): 393 to 503 s each on 8 vCPUs (AMD EPYC, AMD EPYC 9755)."]}